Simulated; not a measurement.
{"formula": "Cs2Li3AlO4", "space_group": "Ibam", "property": "refractive index and optical absorption", "method": {"name": "r²SCAN by independent particles, moved to HSE06's gap, without excitons, local fields, phonons or spin–orbit coupling", "program": "dft", "known_error": "In our tests on 54 crystals with direct gaps over 1.2 eV, it missed the refractive index measured below the gap by 3% on average, while Abbe numbers were about a quarter too high, and absorption near the edge was often only half the measured."}, "notes": ["Coordinates of k are in the reciprocal axes of the conventional cell.", "The remaining notes are on the crystal's structure and ground state.", "The gap in r²SCAN is typically 20 to 30% too narrow, by our tests."], "values": {"refractive_index_at_long_wavelengths": 1.73, "electronic_permittivity": 2.99, "refractive_index_at_589_nm": 1.75, "refractive_index_at_589_nm_by_polarisation": {"along a": 1.74, "along b": 1.74, "along c": 1.78}, "birefringence_at_long_wavelengths": 0.036, "birefringence_at_589_nm": 0.041, "abbe_number": 47, "onset_of_direct_absorption_at_1_per_μm_eV": 6.11, "onset_above_band_gap_eV": 0.4, "onset_of_direct_absorption_at_10_per_μm_eV": 6.59, "direct_absorption_at_589_nm_per_μm": 0, "efficiency_of_an_ideal_solar_cell_0.5_μm_thick_by_direct_absorption_percent": 0.0}, "structure": {"cell": {"a": 4.978, "b": 9.873, "c": 11.87}, "sites": [["Cs", "8j", 0.2388, 0.1275, 0], ["Li", "4a", 0, 0, 0.25], ["Li", "8g", 0, 0.2399, 0.25], ["Al", "4b", 0.5, 0, 0.25], ["O", "16k", 0.2231, 0.3868, 0.1786]], "relaxed_in": "r²SCAN", "starting_structure": "a guess, made by putting other elements into another crystal's structure, and relaxing or resizing it with learned potentials"}, "ground_state": {"method": "r²SCAN", "program": "dft", "energy_above_hull_meV_per_atom": 0, "magnetic_order": "none"}, "notes_on_the_results": {"notes": ["Every transition is moved up by 0.93 eV, which makes the least direct gap 5.71 eV, as in HSE06. That is also its band gap, to within 0.02 eV.", "The transition across r²SCAN's least direct gap, at the zone-boundary point k = (0, 0, 1), is forbidden or nearly so: its Kane energy 2|p|²/m is under 0.01 eV. The first transition at that point whose mean Kane energy is 1 eV or more lies 0.97 eV higher.", "Direct absorption that is under 1 per μm, but can still matter in a thick piece, begins at the least direct gap of 5.71 eV.", "The polarisations' onsets lie close together: their spread, from where one reaches 1 per μm to where all do, is 0.05 eV.", "Up to 13 eV, the mean ε₂, smoothed by 0.1 eV, has peaks of 3.6 at 7.9 eV and 2.4 at 11.6 eV.", "The onsets share the error of HSE06's gap. In our tests on crystals other than halides to which it gave 4 to 6 eV, HSE06 missed 14 measured band gaps by 0.4 eV on average, nearly always too narrow, and 28 edges of absorption by as much, either way."]}, "run_times": {"this_property": ["HSE06 single point with band energies (20 atoms, 24 k-points, bands at 2 k-points): 14 s on 16 vCPUs (AMD EPYC).", "r²SCAN single point with independent-particle optics (20 atoms, 72 k-points, 36-point k-mesh for the optics, 116 bands, k·p interpolation between the k-points): 63 s on 4 vCPUs (Intel Xeon).", "r²SCAN single point with independent-particle optics (20 atoms, 72 k-points, 1 k-point for the optics, 39 empty bands): 13 s on 4 vCPUs (AMD EPYC).", "Together these used 8.8 vCPU-minutes."]}}